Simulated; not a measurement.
{"formula": "K5CuO2(CO3)", "space_group": "Aem2", "property": "effective masses", "method": {"name": "r²SCAN without spin–orbit coupling or phonons, as the bare bands' conductivity masses, averaged over each edge's carriers at 300 K", "program": "The DFT code and BoltzTraP2 26.3.1"}, "notes": ["A carrier's mass is the harmonic mean over directions.", "The distance to the next band is the least at one k-point, among the states within 0.1 eV of the edge.", "Coordinates of k are in the reciprocal axes of the conventional cell.", "The remaining notes are on the crystal's structure and ground state.", "r²SCAN binds monovalent Cu in oxides too weakly against divalent Cu and the metal, by about 0.1 eV for each Cu atom in our test against measurement. So it makes Cu₂O unstable against CuO and Cu, though the real one is stable.", "r²SCAN puts Cu's and Ag's filled d levels too high, so such a compound's gap is typically 0.8 to 1.5 eV too narrow, and can close."], "caution": "Some of these results are doubtful; see the notes after them.", "structure": {"cell": {"a": 8.848, "b": 10.605, "c": 10.351}, "sites": [["K", "4a", 0, 0, 0], ["K", "4c", 0.2674, 0.25, 0.0587], ["K", "4c", 0.2819, 0.25, 0.4328], ["K", "8d", 0.247, 0.0497, 0.7587], ["Cu", "4b", 0.5, 0, 0.0079], ["C", "4c", 0.0121, 0.25, 0.2757], ["O", "4c", 0.0877, 0.25, 0.8669], ["O", "8d", 0.0631, 0.1445, 0.2319], ["O", "8d", 0.2994, 0.0153, 0.5073]], "relaxed_in": "r²SCAN", "starting_structure": "a calculated one from the Alexandria database"}, "values": {"electron_mass_mₑ": 1.4, "electron_masses_by_direction_mₑ": {"along a": 0.9, "along c": 1.7, "along b": 2.8}, "electron_density_of_states_mass_mₑ": 1.5, "effective_density_of_conduction_states_at_300_K_per_cm3": 4.6e+19, "conduction_bottom_at": "Γ", "distance_to_the_next_conduction_band_eV": 0.04, "hole_mass_mₑ": 8.8, "hole_masses_by_direction_mₑ": {"along c": 3.6, "along b": 26, "along a": 44}, "hole_density_of_states_mass_mₑ": 11, "effective_density_of_valence_states_at_300_K_per_cm3": 8.7e+20, "valence_top_at": "zone-boundary point k = (0.5, 1, 0)", "distance_to_the_next_valence_band_eV": 0.0}, "ground_state": {"method": "r²SCAN", "program": "dft", "energy_above_hull_meV_per_atom": 18, "magnetic_order": "none"}, "notes_on_the_results": {"notes": ["The gap of these bands, 1.44 eV, is well under HSE06's with spin–orbit coupling, 2.63, so their edges may be other states than the real ones, or have other shapes."], "on_the_method": {"known_error": "We have no test on bands as narrow as its holes', whose masses depend strongly on the functional, and whose real carriers often hop as small polarons."}}, "run_times": {"this_property": ["r²SCAN single point with band energies, 5 runs (24 atoms, 3×3×3 k-mesh): from 20 s (bands at 26 k-points) to 84 s (bands at 320 k-points) on 16 vCPUs (Intel Xeon), summing to 4.7 min.", "BoltzTraP2, band interpolation and Boltzmann transport (24 atoms, 6 bands, 415 irreducible k-points): 3 s on 4 vCPUs (AMD EPYC).", "Together these used 76 vCPU-minutes."]}}